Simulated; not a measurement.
{"material": "amorphous SiO₂/largely crystalline HfO₂ with an oxide layer of Ce, at 10.9×10¹⁴ cations/cm²", "family": "thinner and thicker dipole layers between amorphous silica and largely crystalline hafnia", "design": {"dopant": "Ce", "codopant": null, "share": 50, "cations": 12}, "added_cations_1e14_per_cm2": {"Ce": 10.88}, "method": "Learned potentials made this structure. NEP89 quenched the two films, and PET-MAD relaxed them, and then, with every mass set to 25 u, melted the middle of the stack at 5000 K, held it at 3200 K for 4.5 ps, cooled it to 1400 K in 9 ps and then to 100 K, and relaxed it. r²SCAN at 500 eV (PAW, Γ point, dipole correction) then relaxed it for up to 12 steps, towards 0.12 eV/Å. Atoms tagged 0 stayed where the potentials put them, and those tagged 2 moved as one body. The undoped stacks' and crystalline oxides' values were calculated beforehand in the DFT code, with the same PAW files. A threshold shift is the vacuum step of a blank, which is the same stack with a layer of HfO₂, less this stack's. The blank's layer has as many cations as this one. What HSE06 adds to the blank is taken from a blank with eight. No cell was tested for whether bonds still join the silica to the hafnia.", "check_against_measurements": "At this dose the method failed its check. With La, Al and Y, mean shifts from the blank were 0.37 V off, where predicting no shift gives 0.29, though the three came out in the measured order. From the stack with no layer, which wasn't the check's zero, they were 0.20 V off. The measured values were interpolated or scaled from other doses, and the other elements and quantities are unchecked at this one. No measured shift was compared for Ce.", "limits": "There is no silicon channel, gate metal or fixed charge, and the layer was put at the interface by hand. The potentials have no explicit long-range electrostatics. PET-MAD's energies favour large dipoles more than r²SCAN's do, so it probably exaggerates differences between layers. The slab's free faces can set its gap. The melt's height is fixed by an assumed volume for each oxide, which the added thickness mostly repeats.", "note": "This is one small glass. Its step scatters from glass to glass by 0.6 to 1.2 V, depending on the layer, so only the mean of many is a prediction. A state's shares are as the DFT code divides it among the atoms, and another division would give other shares.", "zero_of_the_shifts": "The blank only adds HfO₂ to HfO₂, which should shift nothing, yet its vacuum step lies 0.41 ± 0.05 V from that of the stack with no layer, for an unknown cause. So the zero of these shifts is unsure by about that much, and those from the blank were mostly more negative than the measured ones.", "threshold_shift_of_all_cells_V": {"mean": -0.742, "standard_error": 0.063, "cells": 125, "mean_from_the_stack_with_no_layer": -0.341}, "r2SCAN": {"vacuum_step_hafnia_less_silica_eV": -1.625, "slab_gap_eV": 1.703, "highest_filled_state_shares": {"O": 0.9, "Si": 0.0, "Hf": 0.02, "Ce": 0.07}, "lowest_empty_state_shares": {"O": 0.05, "Si": 0.0, "Hf": 0.0, "Ce": 0.95}, "threshold_shift_V": 1.531, "largest_force_left_eV_per_angstrom": 0.077, "dopants": {"Ce": {"effective_coordination_number": 5.37, "oxygen_bond_angstrom": 2.248, "share_of_its_oxygens_on_Si": 0.32, "share_of_its_oxygens_on_Hf": 0.55}}, "Si_O_Si_bridges": 41, "oxygens_on_one_Si": 14, "O_O_bonds": 0}, "HSE06_on_that_structure": {"vacuum_step_hafnia_less_silica_eV": -1.719, "slab_gap_eV": 3.104}, "structure_from_the_learned_potentials": {"cell_angstrom": [10.5, 10.5, 31.0], "elements": "O O O O Si O O Si O O O Si O O Si O O Si O O O O O O O O O O Si O Si O Si O O Si O Si O O O O Si O Si O O Si O O Si Si Si O O Si O O O O O Si Si O Si Si O Si Si Si O O O O O O O O O O O Hf Hf O Hf Hf O O O O O O O O O O O O O Hf O Hf O Hf O O O Hf O O O O Hf O O O O O Hf O Hf O Hf Hf Hf Hf Hf Hf Hf Hf O O O Hf Hf O O Hf O O O Hf O Hf O Ce O O Ce Ce O O O Ce Ce Ce O Ce O O O O O Ce Ce O O O O O Ce Ce O O O O O O Ce O", "tags": "101111010100111100110011010010011000100010010101010101110000000101001001112111112221212111222121222222121211122211112212112111112122122222221112111111111111111111111111111111111111", "positions_angstrom": [[1.212, 1.827, 10.056], [8.316, 8.392, 5.483], [4.687, 1.658, 9.994], [7.563, 9.961, 12.869], [2.538, 3.558, 15.253], [4.814, 4.661, 19.751], [6.318, 6.711, 5.304], [2.499, 8.678, 9.819], [1.421, 1.264, 5.558], [1.115, 6.969, 17.931], [6.534, 1.057, 5.983], [5.37, 5.598, 5.996], [2.057, 7.969, 11.198], [4.273, 5.499, 9.852], [8.416, 7.331, 10.831], [2.896, 8.146, 16.206], [9.181, 1.003, 5.624], [1.27, 0.757, 8.855], [5.346, 1.149, 12.526], [5.114, 9.094, 13.057], [0.269, 9.429, 5.759], [5.67, 9.144, 5.791], [10.085, 6.133, 16.013], [3.713, 9.696, 10.137], [2.613, 5.385, 7.599], [0.634, 1.593, 12.681], [7.86, 4.992, 8.161], [8.038, 2.604, 7.341], [4.608, 2.232, 11.499], [3.978, 0.631, 5.759], [2.709, 4.539, 6.215], [9.356, 6.247, 10.061], [2.224, 7.525, 12.74], [3.137, 3.019, 6.512], [5.168, 0.045, 8.056], [8.206, 8.943, 8.383], [3.057, 7.563, 8.781], [0.126, 0.5, 6.142], [1.202, 4.577, 5.623], [2.591, 0.856, 7.928], [9.576, 4.821, 13.32], [9.595, 8.329, 7.805], [6.825, 8.054, 6.066], [3.606, 6.673, 12.931], [2.78, 1.459, 6.427], [6.124, 10.087, 10.634], [8.992, 4.563, 5.821], [6.053, 10.138, 12.276], [10.44, 6.802, 5.83], [1.296, 9.695, 9.379], [10.389, 5.257, 6.303], [8.518, 8.764, 13.477], [3.793, 6.082, 8.44], [7.788, 2.349, 12.968], [9.104, 3.678, 9.989], [0.668, 4.864, 13.013], [3.939, 5.173, 5.327], [8.042, 10.459, 7.818], [7.034, 8.044, 7.695], [0.086, 0.824, 7.754], [4.993, 6.322, 7.397], [9.786, 8.22, 6.189], [7.77, 4.099, 6.811], [9.046, 7.852, 12.218], [9.235, 4.966, 9.03], [4.933, 0.096, 9.639], [6.305, 4.276, 6.152], [5.329, 0.082, 6.434], [1.447, 2.437, 11.568], [7.97, 1.132, 6.706], [10.423, 5.112, 7.938], [6.719, 4.926, 13.516], [2.237, 4.618, 16.466], [8.034, 6.932, 18.392], [5.729, 6.966, 25.642], [6.63, 7.216, 20.706], [4.706, 3.429, 21.997], [9.88, 3.476, 21.963], [7.822, 0.824, 18.241], [2.031, 4.948, 19.561], [8.492, 1.714, 23.879], [1.772, 8.711, 25.268], [4.358, 10.462, 24.168], [8.63, 1.26, 15.391], [9.605, 3.464, 24.168], [5.612, 5.33, 21.479], [5.77, 5.209, 23.686], [6.185, 5.824, 16.594], [0.823, 10.315, 16.49], [9.126, 8.802, 20.198], [8.171, 6.96, 25.694], [2.919, 10.462, 25.692], [3.243, 5.212, 23.88], [1.946, 6.854, 21.278], [0.478, 6.964, 25.64], [9.867, 6.868, 22.003], [5.729, 3.462, 25.643], [0.521, 8.71, 23.683], [2.92, 3.462, 25.696], [1.771, 5.212, 25.268], [8.17, 10.461, 25.692], [7.024, 8.711, 25.269], [9.641, 1.72, 20.018], [1.772, 1.71, 25.268], [7.225, 2.151, 20.652], [0.52, 5.212, 23.682], [1.938, 3.429, 21.672], [8.608, 3.522, 20.269], [4.592, 6.953, 22.109], [3.242, 1.713, 23.879], [8.494, 8.711, 23.879], [8.491, 5.213, 23.878], [1.858, 1.338, 17.602], [7.694, 7.785, 14.468], [3.33, 2.826, 18.026], [6.197, 2.617, 17.014], [8.17, 3.463, 25.695], [5.77, 1.704, 23.686], [5.434, 8.8, 21.355], [0.519, 1.703, 23.684], [8.489, 2.35, 17.12], [4.356, 10.414, 22.063], [7.022, 1.71, 25.27], [8.539, 6.829, 20.28], [5.634, 1.496, 21.622], [0.862, 5.198, 21.492], [3.295, 3.212, 20.081], [2.642, 7.102, 19.31], [4.357, 3.463, 24.172], [0.565, 1.841, 21.431], [2.92, 6.962, 25.693], [5.77, 8.71, 23.685], [1.637, 8.897, 19.665], [9.608, 10.463, 24.167], [7.022, 5.212, 25.27], [3.242, 8.712, 23.878], [0.479, 3.464, 25.638], [4.357, 6.964, 24.169], [5.73, 10.463, 25.641], [0.478, 10.462, 25.64], [2.139, 8.719, 13.83], [8.172, 0.114, 20.15], [10.074, 0.108, 21.991], [9.608, 6.963, 24.166], [9.984, 5.271, 19.986], [0.368, 4.968, 17.704], [8.223, 8.679, 9.951], [7.054, 6.481, 11.129], [4.642, 4.533, 17.241], [5.987, 7.61, 18.215], [4.612, 1.638, 19.93], [6.348, 9.653, 19.467], [0.065, 2.509, 17.198], [0.65, 8.729, 21.367], [5.428, 0.697, 17.86], [6.298, 2.499, 14.594], [0.954, 4.014, 11.626], [7.996, 5.775, 15.169], [4.026, 6.448, 17.948], [1.048, 6.437, 13.062], [5.354, 0.739, 15.284], [2.094, 2.019, 15.58], [7.549, 4.995, 21.121], [0.024, 0.963, 14.678], [8.089, 3.969, 11.89], [5.658, 9.08, 16.769], [3.053, 2.427, 11.897], [4.269, 8.225, 19.792], [8.008, 3.724, 15.603], [1.592, 4.056, 14.055], [0.905, 8.117, 15.882], [4.208, 9.373, 15.084], [6.947, 10.333, 21.746], [9.829, 9.327, 14.266], [3.465, 0.17, 17.32], [5.471, 3.58, 11.656], [1.772, 1.652, 19.762], [4.164, 3.646, 15.065], [5.128, 5.787, 11.832], [8.586, 3.951, 18.346]]}, "structure_after_r2SCAN": {"cell_angstrom": [10.5, 10.5, 31.0], "elements": "O O O O Si O O Si O O O Si O O Si O O Si O O O O O O O O O O Si O Si O Si O O Si O Si O O O O Si O Si O O Si O O Si Si Si O O Si O O O O O Si Si O Si Si O Si Si Si O O O O O O O O O O O Hf Hf O Hf Hf O O O O O O O O O O O O O Hf O Hf O Hf O O O Hf O O O O Hf O O O O O Hf O Hf O Hf Hf Hf Hf Hf Hf Hf Hf O O O Hf Hf O O Hf O O O Hf O Hf O Ce O O Ce Ce O O O Ce Ce Ce O Ce O O O O O Ce Ce O O O O O Ce Ce O O O O O O Ce O", "tags": "101111010100111100110011010010011000100010010101010101110000000101001001112111112221212111222121222222121211122211112212112111112122122222221112111111111111111111111111111111111111", "positions_angstrom": [[1.228, 1.876, 9.998], [8.316, 8.392, 5.483], [4.665, 1.654, 9.968], [7.498, 9.956, 12.867], [2.564, 3.488, 15.061], [4.844, 4.592, 19.526], [6.318, 6.711, 5.304], [2.494, 8.676, 9.793], [1.421, 1.264, 5.558], [1.068, 6.888, 17.79], [6.534, 1.057, 5.983], [5.37, 5.598, 5.996], [2.051, 7.931, 11.154], [4.246, 5.494, 9.865], [8.336, 7.316, 10.822], [2.805, 8.095, 16.106], [9.181, 1.003, 5.624], [1.27, 0.757, 8.855], [5.282, 1.117, 12.498], [5.051, 9.055, 13.001], [0.269, 9.429, 5.759], [5.67, 9.144, 5.791], [10.128, 6.056, 15.834], [3.694, 9.699, 10.141], [2.613, 5.385, 7.599], [0.569, 1.674, 12.561], [7.86, 4.992, 8.161], [8.038, 2.604, 7.341], [4.575, 2.218, 11.469], [3.978, 0.631, 5.759], [2.709, 4.539, 6.215], [9.295, 6.205, 10.11], [2.182, 7.522, 12.701], [3.137, 3.019, 6.512], [5.168, 0.045, 8.056], [8.206, 8.943, 8.383], [3.073, 7.573, 8.761], [0.126, 0.5, 6.142], [1.202, 4.577, 5.623], [2.591, 0.856, 7.928], [9.55, 4.768, 13.161], [9.595, 8.329, 7.805], [6.825, 8.054, 6.066], [3.545, 6.662, 12.968], [2.78, 1.459, 6.427], [6.109, 10.08, 10.616], [8.992, 4.563, 5.821], [5.996, 10.109, 12.249], [10.44, 6.802, 5.83], [1.286, 9.701, 9.39], [10.389, 5.257, 6.303], [8.468, 8.777, 13.475], [3.793, 6.082, 8.44], [7.766, 2.334, 12.798], [9.163, 3.643, 9.943], [0.641, 4.871, 12.901], [3.939, 5.173, 5.327], [8.042, 10.459, 7.818], [7.034, 8.044, 7.695], [0.086, 0.824, 7.754], [4.993, 6.322, 7.397], [9.786, 8.22, 6.189], [7.77, 4.099, 6.811], [8.919, 7.786, 12.247], [9.235, 4.966, 9.03], [4.914, 0.089, 9.624], [6.305, 4.276, 6.152], [5.329, 0.082, 6.434], [1.442, 2.501, 11.487], [7.97, 1.132, 6.706], [10.423, 5.112, 7.938], [6.688, 4.96, 13.391], [2.281, 4.502, 16.318], [8.113, 6.824, 18.148], [5.78, 6.864, 25.408], [6.665, 7.106, 20.433], [4.742, 3.329, 21.755], [9.914, 3.377, 21.742], [7.863, 0.71, 18.03], [2.078, 4.847, 19.328], [8.542, 1.613, 23.646], [1.822, 8.61, 25.035], [4.409, 10.361, 23.935], [8.54, 1.205, 15.216], [9.656, 3.363, 23.935], [5.66, 5.239, 21.253], [5.821, 5.107, 23.452], [6.209, 5.762, 16.417], [0.831, 10.27, 16.308], [9.168, 8.699, 19.968], [8.222, 6.859, 25.461], [2.97, 10.36, 25.459], [3.293, 5.111, 23.647], [1.981, 6.769, 21.036], [0.529, 6.862, 25.407], [9.908, 6.766, 21.766], [5.78, 3.36, 25.41], [0.572, 8.609, 23.45], [2.97, 3.36, 25.462], [1.822, 5.11, 25.034], [8.221, 10.36, 25.459], [7.074, 8.609, 25.036], [9.695, 1.648, 19.771], [1.822, 1.608, 25.035], [7.259, 2.054, 20.397], [0.57, 5.111, 23.448], [1.973, 3.339, 21.465], [8.649, 3.428, 20.07], [4.646, 6.859, 21.87], [3.293, 1.612, 23.646], [8.544, 8.61, 23.646], [8.542, 5.111, 23.645], [1.886, 1.274, 17.413], [7.737, 7.848, 14.576], [3.378, 2.726, 17.827], [6.249, 2.577, 16.875], [8.221, 3.362, 25.462], [5.82, 1.602, 23.453], [5.493, 8.704, 21.13], [0.57, 1.602, 23.451], [8.489, 2.275, 16.949], [4.415, 10.313, 21.826], [7.073, 1.609, 25.037], [8.58, 6.724, 20.04], [5.686, 1.399, 21.4], [0.908, 5.11, 21.28], [3.336, 3.13, 19.89], [2.684, 7.049, 19.091], [4.407, 3.362, 23.939], [0.596, 1.753, 21.21], [2.97, 6.86, 25.46], [5.821, 8.608, 23.452], [1.686, 8.837, 19.444], [9.659, 10.361, 23.933], [7.073, 5.11, 25.037], [3.293, 8.61, 23.645], [0.53, 3.362, 25.404], [4.408, 6.862, 23.936], [5.78, 10.362, 25.408], [0.529, 10.361, 25.407], [2.069, 8.749, 13.748], [8.234, 0.019, 19.946], [10.078, 0.026, 21.744], [9.659, 6.861, 23.933], [10.031, 5.165, 19.777], [0.387, 4.878, 17.528], [8.223, 8.674, 9.954], [6.946, 6.5, 11.047], [4.634, 4.459, 17.066], [6.029, 7.542, 17.988], [4.644, 1.537, 19.716], [6.4, 9.571, 19.268], [0.067, 2.391, 16.907], [0.666, 8.631, 21.145], [5.462, 0.647, 17.699], [6.338, 2.453, 14.449], [1.028, 4.099, 11.5], [8.001, 5.75, 15.061], [4.054, 6.392, 17.73], [0.991, 6.449, 13.027], [5.342, 0.736, 15.209], [2.153, 1.935, 15.367], [7.592, 4.904, 20.901], [-0.003, 0.99, 14.547], [8.039, 3.976, 11.731], [5.582, 9.046, 16.604], [3.032, 2.43, 11.884], [4.312, 8.158, 19.574], [8.038, 3.677, 15.434], [1.525, 4.017, 13.95], [0.809, 8.071, 15.781], [4.067, 9.441, 15.013], [7.008, 10.245, 21.534], [9.829, 9.375, 14.136], [3.453, 0.095, 17.115], [5.459, 3.547, 11.633], [1.809, 1.584, 19.543], [4.179, 3.61, 14.826], [5.07, 5.758, 11.863], [8.662, 3.881, 18.146]]}, "run_times": ["melt and quench of 2 cells with the learned potential PET-MAD, 64 runs (180 atoms): 2,544 to 5,465 s each on 4 vCPUs (AMD EPYC, Intel Xeon).", "r²SCAN relaxation, 127 runs (180 atoms): 558 to 12,392 s each on 16 vCPUs (AMD EPYC, Intel Xeon).", "HSE06 single point, 4 runs (180 atoms): 775 to 987 s each on 16 vCPUs (AMD EPYC, Intel Xeon)."]}